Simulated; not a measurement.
{"formula": "In5P3S3", "space_group": "Pmm2", "property": "infrared spectrum", "method": {"name": "r²SCAN+rVV10, from the harmonic vibrations at Γ and the Born charges, with the response to a field in r²SCAN", "program": "dft", "known_error": "In our tests of r²SCAN on 200 measured infrared and Raman lines of 41 crystals, half of the frequencies were within 1.6% and nine in ten within 7%, soft ones worst, but no intensity was compared with a measurement."}, "notes": ["By symmetry, the optical modes are 4A2, seen in Raman spectra alone; and 10A1 + 6B1 + 10B2, seen in both Raman and infrared spectra.", "Only a few kinds of bond are examined in naming a mode's motion, so it may also stretch others.", "The lines are at their harmonic, transverse frequencies. Stability away from Γ wasn't calculated. Intensities are areas, averaged over directions and for a mole of the formula as it's written. A relative one has the largest as 100, and is null where symmetry forbids the line. Brackets give the direction of the field that is absorbed. Only the main shares of the kinetic energy are given.", "The remaining notes are on the crystal's structure and ground state.", "The gap in r²SCAN+rVV10 is typically 20 to 30% too narrow, by our tests."], "structure": {"cell": {"a": 4.084, "b": 12.206, "c": 5.789}, "sites": [["In", "1a", 0, 0, 0], ["In", "2g", 0, 0.3456, 0.0117], ["In", "2h", 0.5, 0.1722, 0.5046], ["P", "1c", 0.5, 0, 0.2577], ["P", "2g", 0, 0.174, 0.761], ["S", "1b", 0, 0.5, 0.7552], ["S", "2h", 0.5, 0.3451, 0.2736]], "relaxed_in": "r²SCAN+rVV10", "starting_structure": "a calculated one, made by putting other elements into a structure from the Materials Project or the Crystallography Open Database and relaxing it with the learned potential PET-OMat"}, "values": {"infrared_active_lines": 26, "strongest_line_cm-1": 304, "its_intensity_km_per_mol": 994, "total_intensity_km_per_mol": 3857, "highest_polar_longitudinal_frequency_cm-1": 380, "lines": [{"frequency_cm-1": 36, "symmetry": "A2", "relative_intensity": null, "raman_active": true, "kinetic_energy": "In 81%"}, {"frequency_cm-1": 46, "symmetry": "B1 (∥ a)", "relative_intensity": 5, "raman_active": true, "kinetic_energy": "S 93%"}, {"frequency_cm-1": 51, "symmetry": "B2 (∥ b)", "relative_intensity": 0, "raman_active": true, "kinetic_energy": "In 78%, S 16%"}, {"frequency_cm-1": 55, "symmetry": "B1 (∥ a)", "relative_intensity": 0, "raman_active": true, "kinetic_energy": "In 84%"}, {"frequency_cm-1": 66, "symmetry": "A2", "relative_intensity": null, "raman_active": true, "kinetic_energy": "In 87%"}, {"frequency_cm-1": 66, "symmetry": "B1 (∥ a)", "relative_intensity": 0, "raman_active": true, "kinetic_energy": "In 85%"}, {"frequency_cm-1": 68, "symmetry": "B2 (∥ b)", "relative_intensity": 0, "raman_active": true, "kinetic_energy": "In 84%"}, {"frequency_cm-1": 75, "symmetry": "A1 (∥ c)", "relative_intensity": 0, "raman_active": true, "kinetic_energy": "In 83%"}, {"frequency_cm-1": 98, "symmetry": "A1 (∥ c)", "relative_intensity": 0, "raman_active": true, "kinetic_energy": "In 71%, S 24%"}, {"frequency_cm-1": 99, "symmetry": "B2 (∥ b)", "relative_intensity": 0, "raman_active": true, "kinetic_energy": "In 84%"}, {"frequency_cm-1": 111, "symmetry": "A1 (∥ c)", "relative_intensity": 3, "raman_active": true, "kinetic_energy": "In 82%"}, {"frequency_cm-1": 134, "symmetry": "B2 (∥ b)", "relative_intensity": 0, "raman_active": true, "kinetic_energy": "In 80%, S 16%"}, {"frequency_cm-1": 169, "symmetry": "A1 (∥ c)", "relative_intensity": 0, "raman_active": true, "kinetic_energy": "In 92%"}, {"frequency_cm-1": 213, "symmetry": "B2 (∥ b)", "relative_intensity": 7, "raman_active": true, "kinetic_energy": "S 66%, In 33%"}, {"frequency_cm-1": 216, "symmetry": "A1 (∥ c)", "relative_intensity": 9, "raman_active": true, "kinetic_energy": "S 67%, In 29%"}, {"frequency_cm-1": 253, "symmetry": "A2", "relative_intensity": null, "raman_active": true, "kinetic_energy": "S 83%, In 16%", "motion": "stretches In–S"}, {"frequency_cm-1": 253, "symmetry": "B1 (∥ a)", "relative_intensity": 74, "raman_active": true, "kinetic_energy": "S 83%, In 16%", "motion": "stretches In–S"}, {"frequency_cm-1": 293, "symmetry": "B2 (∥ b)", "relative_intensity": 75, "raman_active": true, "kinetic_energy": "S 65%, In 19%, P 16%", "motion": "stretches In–S"}, {"frequency_cm-1": 304, "symmetry": "A1 (∥ c)", "relative_intensity": 100, "raman_active": true, "kinetic_energy": "P 48%, S 32%, In 19%", "motion": "stretches In–P and In–S"}, {"frequency_cm-1": 312, "symmetry": "B1 (∥ a)", "relative_intensity": 52, "raman_active": true, "kinetic_energy": "P 80%, In 19%", "motion": "stretches In–P"}, {"frequency_cm-1": 317, "symmetry": "B2 (∥ b)", "relative_intensity": 0, "raman_active": true, "kinetic_energy": "P 88%", "motion": "stretches In–P"}, {"frequency_cm-1": 321, "symmetry": "A1 (∥ c)", "relative_intensity": 0, "raman_active": true, "kinetic_energy": "S 67%, In 21%", "motion": "stretches In–S"}, {"frequency_cm-1": 322, "symmetry": "A1 (∥ c)", "relative_intensity": 2, "raman_active": true, "kinetic_energy": "S 53%, P 37%", "motion": "stretches In–S and In–P"}, {"frequency_cm-1": 323, "symmetry": "A2", "relative_intensity": null, "raman_active": true, "kinetic_energy": "P 83%, In 16%", "motion": "stretches In–P"}, {"frequency_cm-1": 327, "symmetry": "B1 (∥ a)", "relative_intensity": 5, "raman_active": true, "kinetic_energy": "P 84%", "motion": "stretches In–P"}, {"frequency_cm-1": 327, "symmetry": "A1 (∥ c)", "relative_intensity": 2, "raman_active": true, "kinetic_energy": "P 86%", "motion": "stretches In–P"}, {"frequency_cm-1": 328, "symmetry": "B2 (∥ b)", "relative_intensity": 36, "raman_active": true, "kinetic_energy": "P 57%, S 28%", "motion": "stretches In–P"}, {"frequency_cm-1": 342, "symmetry": "B2 (∥ b)", "relative_intensity": 2, "raman_active": true, "kinetic_energy": "P 87%", "motion": "stretches In–P"}, {"frequency_cm-1": 351, "symmetry": "A1 (∥ c)", "relative_intensity": 0, "raman_active": true, "kinetic_energy": "P 84%", "motion": "stretches In–P"}, {"frequency_cm-1": 370, "symmetry": "B2 (∥ b)", "relative_intensity": 13, "raman_active": true, "kinetic_energy": "S 71%, In 15%", "motion": "stretches In–S"}]}, "ground_state": {"method": "r²SCAN+rVV10", "program": "dft", "energy_above_hull_meV_per_atom": 42, "magnetic_order": "none"}, "notes_on_the_results": {"notes": ["The Born charges, as means over directions and each element's atoms, are 2.64 for In, −2.24 for P and −2.17 for S. A line's dipole needn't follow from the mean Born charges, since their principal values run from 1.96 to 3.46 for In and from −3.58 to −1.01 for S."]}, "run_times": {"this_property": ["r²SCAN+rVV10 finite-difference Γ-point phonons with their ground state (11 atoms, 80 k-points): 86 s on 16 vCPUs (Intel Xeon).", "r²SCAN DFPT permittivity and Born charges with their ground state (11 atoms, 80 k-points, 352-point k-mesh for the density and further k-points of its own for the field's response): 47 s on 16 vCPUs (AMD EPYC 9R45).", "Together these used 35 vCPU-minutes."]}}